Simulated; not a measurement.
{"formula": "C24H24N10O8Zn", "space_group": "P-1", "property": "orbital make-up of the electronic states", "method": {"name": "r²SCAN+rVV10, with Löwdin's projections of the states", "program": "our DFT code", "known_error": "In our tests on 61 crystals, our DFT code and VASP agreed within 0.05 eV on a centre and 1 point on a share nine times in ten, but another choice of orbitals often changes a share by 10 to 60% of itself, and typically moves a centre by 0.1 eV, or by 0.3 for an early metal's d and 0.7 for a metal's p."}, "notes": ["Our DFT code projects the states on free atoms' orbitals, made orthogonal by Löwdin's method, and our own script averages over energy, so counts and shares are approximate.", "A shell's centre is the mean energy of the middle 80% of its filled states, over all its element's atoms, and its marks are the means around their 10% and 90% points. Its count includes its share of the bonds, so a formally empty shell has one too.", "What a shell has below the lowest energy that is counted, as in the 2s bands of N, O and F, is left out, so its count can be short.", "In our tests against measurement (in arXiv:1505.05245 and arXiv:2007.11150), r²SCAN put the d states of Zn and Cd 1.6 to 3.2 eV too high.", "Energies are from the valence-band top, and states are counted down to −12 eV, or −17 for Zn 3d. A shell may have gaps between its marks, so its centre is a mean and needn't be a level. Weight in a distant band can pull a mark far out, and the centre too.", "The shares of the highest filled and the lowest empty state are means over any states that are degenerate with them. Those within 0.3 eV can differ, since a flatter band nearby can outweigh that state.", "The rest of the states lies in shells that aren't named, such as most elements' outer s, or in no orbital, as between the atoms. Most metals' empty p shells aren't projected on, so their neighbours' counts and shares take in part of that weight.", "The remaining notes are on the crystal's structure and ground state.", "In a crystal of molecules, the gap in r²SCAN+rVV10 was typically 35 to 45% narrower than by G₀W₀ in our tests."], "structure": {"cell": {"a": 7.723, "b": 8.321, "c": 11.499, "alpha": 83.25, "beta": 71.72, "gamma": 64.91}, "sites": [["Zn", "1a", 0, 0, 0], ["C", "2i", 0.0273, 0.2378, 0.5093], ["C", "2i", 0.0625, 0.427, 0.1842], ["C", "2i", 0.0463, 0.1256, 0.6087], ["C", "2i", 0.1205, 0.4517, 0.8314], ["C", "2i", 0.1265, 0.298, 0.8967], ["C", "2i", 0.171, 0.3037, 0.4573], ["C", "2i", 0.2074, 0.6245, 0.0765], ["C", "2i", 0.2285, 0.4658, 0.1369], ["C", "2i", 0.3034, 0.4783, 0.7772], ["C", "2i", 0.3305, 0.256, 0.5058], ["C", "2i", 0.3354, 0.1441, 0.6063], ["C", "2i", 0.5046, 0.6926, 0.5478], ["O", "2i", 0.1384, 0.0289, 0.1315], ["O", "2i", 0.2653, 0.8914, 0.8582], ["O", "2i", 0.3707, 0.016, 0.2044], ["O", "2i", 0.4501, 0.8568, 0.0439], ["N", "2i", 0.0328, 0.7412, 0.0606], ["N", "2i", 0.1979, 0.0798, 0.6564], ["N", "2i", 0.3156, 0.5791, 0.684], ["N", "2i", 0.3223, 0.9663, 0.1259], ["N", "2i", 0.4955, 0.5962, 0.6436], ["H", "2i", 0.0613, 0.9312, 0.348], ["H", "2i", 0.0729, 0.3037, 0.2304], ["H", "2i", 0.0971, 0.7267, 0.5276], ["H", "2i", 0.1635, 0.3904, 0.3795], ["H", "2i", 0.2401, 0.9517, 0.7804], ["H", "2i", 0.2654, 0.203, 0.9122], ["H", "2i", 0.3317, 0.6628, 0.0399], ["H", "2i", 0.3725, 0.3759, 0.1479], ["H", "2i", 0.3757, 0.9098, 0.8684], ["H", "2i", 0.3821, 0.7447, 0.5065], ["H", "2i", 0.4295, 0.408, 0.8146], ["H", "2i", 0.4565, 0.1036, 0.6475]], "relaxed_in": "r²SCAN+rVV10", "starting_structure": "a measured one from the Crystallography Open Database"}, "values": {"filled_shells": {"Zn 3d": {"electrons_per_atom": 10.0, "centre_eV": -4.25, "lower_mark_eV": -5.5, "upper_mark_eV": -2.5}, "C 2p": {"electrons_per_atom": 2.7, "centre_eV": -5.01, "lower_mark_eV": -9.6, "upper_mark_eV": -1.3}, "O 2p": {"electrons_per_atom": 4.7, "centre_eV": -3.53, "lower_mark_eV": -8.2, "upper_mark_eV": -0.8}, "N 2p": {"electrons_per_atom": 3.1, "centre_eV": -4.36, "lower_mark_eV": -8.8, "upper_mark_eV": -0.4}, "H 1s": {"electrons_per_atom": 0.7, "centre_eV": -6.02, "lower_mark_eV": -9.7, "upper_mark_eV": -2.7}}, "shares_within_0.3_eV_of_the_valence_band_top_percent": {"N 2p": 43, "C 2p": 21, "O 2p": 21, "H 1s": 4, "Zn 3d": 1, "the rest": 9}, "shares_within_0.3_eV_of_the_conduction_band_bottom_percent": {"C 2p": 81, "N 2p": 16, "the rest": 3}, "shares_of_the_highest_filled_state_percent": {"N 2p": 60, "C 2p": 10, "O 2p": 9, "H 1s": 6, "Zn 3d": 1, "the rest": 13}, "shares_of_the_lowest_empty_state_percent": {"C 2p": 82, "N 2p": 15, "the rest": 3}}, "ground_state": {"method": "r²SCAN+rVV10", "program": "our DFT code", "energy_above_hull_meV_per_atom": 366, "magnetic_order": "none"}, "notes_on_the_results": {"notes": ["The remaining notes are on the crystal's structure and ground state.", "Its volume ends 8% smaller than in the measured structure from which it began. The calculation leaves out thermal and zero-point expansion."]}, "run_times": {"this_property": ["Our DFT code, r²SCAN+rVV10 single point with density of states (67 atoms, 48 k-points, 360-point k-mesh for the density of states): 5.8 min on 16 vCPUs (Intel Xeon)."]}}